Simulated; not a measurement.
{"material": "amorphous As₂₈Ge₂₆Se₂₈Te₁₈", "family": "infrared chalcogenide glasses", "design": {"base": "As", "second": "Ge", "second_percent": 26, "third": "Te", "third_percent": 18, "fourth": "Se", "fourth_percent": 28}, "nominal_atomic_percent": {"As": 28.0, "Ge": 26.0, "Se": 28.0, "Te": 18.0}, "method": "One cell of this glass, which learned potentials quenched from the melt and DFT then relaxed. One cell's values scatter about the glass's. The melts were cooled under a load, which was chosen to bring six trial glasses near their measured densities. So fast a quench leaves more disorder than a real glass has, and the composition may really crystallise or unmix. VASP then calculated the cells in r²SCAN+rVV10 at one k-point, without spin. A cell counts as relaxed if no force is over 0.15 eV/Å. A learned potential proposes how the ions follow a strain or a field, and directions in which it slides are pinned. That can leave one cell's modulus a fifth too high. The moduli are Voigt's averages, an upper bound. Neighbours are counted within 0.4 Å of the sum of their covalent radii but not across four-membered rings, and their means are over the atoms. The mean bond length averages each kind of bond's median. The formation energy is from the elements' crystals and molecules, whose runs had their own cutoff and k-meshes, with no correction. The electrons' responses are plain r²SCAN's. The spectrum is of independent electrons on a finer mesh, with the empty bands raised by HSE06's shift. Tauc's line is fitted where α is 100,000 to 400,000 per cm. The index is at 1550 nm, from that spectrum alone. The index leaves out the defects' absorption, below the Tauc gap or under 0.25 eV in r²SCAN. A nearly gapless cell's index can be a fifth from the others'.", "check_against_measurements": {"summary": "Against measurements on chalcogenide films and glasses, this method's mean error, and its root-mean-square error in a change, were: density 3% low and 4% (32 cases, and 1 with no value); Young's modulus 14% low and 20% (32 cases); index 7% high and 11% (18 cases); dielectric constant κ 4% high and 24% (8 cases, and 2 with no value); Tauc gap 22% low and 29% (27 cases). Over amorphous materials of all sorts, they were 1% high and 2% for 50 bond lengths, and 1% high and 13% for 53 coordination numbers. Between like materials the Tauc gap did no better than predicting no change. There were too few cases to judge dielectric constant κ. No formation energy or thermal conductivity was compared.", "properties": {"density": {"bar": "met", "least_change_taken_as_resolved": "10%"}, "Young's modulus": {"bar": "missed, with an error in a change of 20%, against a bar of 13% and 44% for predicting no change", "least_change_taken_as_resolved": "22%"}, "refractive index": {"bar": "missed, with an error in a change of 11%, against a bar of 3.5% and 22% for predicting no change", "least_change_taken_as_resolved": "13%"}, "mean bond length": {"bar": "missed, with an error in a change of 2.7% among films, against a bar of 2% and 22% for predicting no change", "least_change_taken_as_resolved": "4%"}, "mean coordination number": {"bar": "missed, with an error in a change of 13% (15% among films), against a bar of 10% and 69% for predicting no change", "least_change_taken_as_resolved": "17%"}}, "failed": {"Tauc gap, between like materials": "an error in a change of 29%, against a bar of 9% and 24% for predicting no change"}}, "atoms_in_the_cell": {"As": 28, "Ge": 26, "Se": 28, "Te": 18}, "density_g_per_cm3": 4.9, "youngs_modulus_gpa": 28.298, "mean_coordination": 2.8, "mean_bond_length_angstrom": 2.5, "formation_energy_ev_per_atom": -0.026, "bulk_modulus_gpa": 19.232, "shear_modulus_gpa": 11.276, "failures": [], "structure_from_the_learned_potential": {"cubic_cell_side_angstrom": 14.179, "positions_angstrom": {"As": [[11.509, 14.026, 8.692], [7.113, 6.886, 6.683], [2.792, 0.014, 13.441], [3.847, 1.561, 5.705], [2.236, 1.971, 2.017], [12.774, 8.148, 9.154], [11.656, 13.526, 1.746], [12.644, 2.01, 9.071], [5.158, 6.143, 2.509], [3.202, 5.231, 1.27], [7.7, 7.689, 10.645], [4.134, 2.985, 0.817], [6.828, 12.233, 3.031], [12.672, 2.809, 6.742], [8.64, 8.879, 2.326], [2.81, 8.938, 1.329], [8.963, 6.132, 4.129], [11.733, 9.46, 7.268], [8.493, 11.188, 1.345], [11.181, 8.744, 2.328], [1.989, 4.165, 3.187], [12.068, 13.179, 6.441], [13.583, 0.815, 5.57], [4.814, 10.993, 11.295], [0.336, 11.201, 14.071], [13.425, 11.343, 7.416], [8.3, 7.758, 0.123], [5.411, 7.925, 11.79]], "Ge": [[0.711, 11.203, 5.509], [6.792, 5.856, 0.639], [9.665, 4.831, 2.149], [3.823, 3.851, 4.749], [0.514, 2.5, 12.4], [7.887, 13.105, 8.763], [2.724, 12.575, 3.795], [5.026, 8.055, 6.206], [1.359, 3.529, 8.819], [3.812, 0.611, 3.369], [12.269, 3.823, 0.365], [3.289, 12.945, 11.258], [6.496, 6.309, 8.993], [7.759, 9.575, 9.008], [1.844, 7.06, 9.939], [5.601, 10.733, 8.922], [10.073, 0.86, 12.99], [6.763, 4.05, 6.492], [3.115, 10.115, 3.47], [3.922, 5.984, 8.829], [10.119, 12.029, 2.961], [11.582, 3.432, 2.685], [6.687, 13.938, 10.781], [0.625, 10.348, 11.697], [9.553, 3.694, 9.88], [11.308, 6.958, 4.093]], "Se": [[7.93, 3.767, 0.971], [1.54, 9.062, 4.923], [5.887, 4.115, 3.597], [4.01, 9.205, 8.07], [11.41, 10.389, 4.066], [3.713, 3.603, 9.059], [8.355, 8.94, 6.802], [0.447, 0.121, 13.403], [4.531, 0.312, 9.886], [0.819, 8.424, 8.287], [1.384, 12.036, 10.141], [0.765, 1.266, 9.238], [9.624, 0.51, 1.104], [2.576, 12.522, 6.191], [0.348, 4.226, 0.066], [7.097, 3.999, 9.144], [8.592, 13.021, 4.488], [12.881, 5.156, 3.711], [9.349, 11.297, 9.373], [11.013, 5.918, 0.441], [0.536, 4.082, 6.659], [12.606, 9.808, 10.932], [0.347, 12.372, 3.405], [6.607, 12.153, 12.339], [11.639, 2.644, 12.547], [6.178, 12.366, 7.287], [12.64, 7.629, 5.955], [2.142, 8.438, 11.865]], "Te": [[5.62, 5.376, 12.535], [10.479, 5.649, 8.304], [6.427, 1.435, 5.988], [5.552, 9.658, 4.284], [5.957, 0.308, 1.903], [3.38, 2.494, 12.519], [6.051, 9.09, 14.04], [3.213, 11.256, 0.173], [10.252, 6.061, 11.058], [3.184, 6.129, 6.191], [11.569, 11.25, 14.06], [11.17, 12.952, 11.907], [0.208, 8.836, 1.059], [11.441, 1.168, 4.015], [0.281, 5.075, 10.607], [9.31, 4.0, 5.602], [9.269, 0.903, 7.777], [7.725, 1.736, 12.128]]}}, "structure_relaxed_by_dft": {"cubic_cell_side_angstrom": 14.225, "positions_angstrom": {"As": [[11.53, 14.048, 8.721], [7.113, 6.891, 6.659], [2.77, 0.086, 13.408], [3.942, 1.6, 5.752], [2.259, 1.964, 2.031], [12.825, 8.137, 9.222], [11.732, 13.462, 1.681], [12.771, 1.929, 9.184], [5.187, 6.163, 2.444], [3.231, 5.231, 1.229], [7.637, 7.78, 10.701], [4.14, 2.965, 0.757], [6.846, 12.341, 3.226], [12.673, 2.741, 6.844], [8.587, 8.889, 2.433], [2.755, 9.027, 1.271], [8.985, 6.103, 4.128], [11.738, 9.405, 7.316], [8.417, 11.229, 1.477], [11.136, 8.795, 2.357], [2.029, 4.176, 3.172], [12.118, 13.163, 6.482], [13.685, 0.752, 5.685], [4.757, 11.034, 11.267], [0.349, 11.286, 14.001], [13.451, 11.29, 7.465], [8.334, 7.814, 0.168], [5.349, 7.987, 11.826]], "Ge": [[0.675, 11.206, 5.532], [6.884, 5.837, 0.626], [9.691, 4.743, 2.185], [3.895, 3.899, 4.76], [0.467, 2.55, 12.382], [7.91, 13.164, 8.694], [2.691, 12.627, 3.838], [5.016, 8.066, 6.237], [1.429, 3.455, 8.767], [3.839, 0.609, 3.415], [12.33, 3.809, 0.405], [3.32, 13.032, 11.262], [6.622, 6.317, 9.002], [7.68, 9.653, 9.022], [1.858, 7.029, 9.921], [5.572, 10.852, 8.883], [10.117, 0.799, 13.016], [6.807, 4.031, 6.607], [3.077, 10.144, 3.462], [3.986, 5.99, 8.868], [10.147, 12.07, 2.992], [11.665, 3.401, 2.744], [6.768, 13.934, 10.763], [0.645, 10.361, 11.666], [9.783, 3.873, 9.903], [11.311, 6.948, 4.087]], "Se": [[7.981, 3.703, 0.927], [1.485, 9.069, 4.889], [5.932, 4.138, 3.566], [3.982, 9.255, 8.054], [11.39, 10.407, 4.137], [3.782, 3.597, 8.998], [8.282, 8.981, 6.81], [0.428, 0.116, 13.315], [4.605, 0.339, 9.913], [0.808, 8.411, 8.291], [1.459, 12.038, 10.1], [0.856, 1.17, 9.174], [9.696, 0.446, 1.093], [2.538, 12.523, 6.25], [0.356, 4.225, 0.026], [7.23, 3.993, 9.205], [8.719, 13.229, 4.497], [12.945, 5.166, 3.745], [9.375, 11.331, 9.197], [11.068, 5.91, 0.552], [0.474, 4.045, 6.645], [12.645, 9.908, 10.92], [0.283, 12.462, 3.494], [6.667, 12.082, 12.254], [11.706, 2.591, 12.653], [6.113, 12.528, 7.245], [12.627, 7.568, 5.996], [2.044, 8.373, 11.892]], "Te": [[5.667, 5.43, 12.572], [10.261, 6.228, 8.724], [6.543, 1.469, 5.85], [5.516, 9.632, 4.281], [5.946, 0.227, 1.892], [3.314, 2.596, 12.49], [6.069, 9.099, 14.093], [3.171, 11.371, 0.194], [10.287, 5.956, 11.509], [3.146, 6.161, 6.246], [11.539, 11.277, 14.085], [11.235, 12.951, 11.877], [0.129, 8.993, 1.041], [11.602, 1.11, 4.029], [0.264, 4.991, 10.524], [9.348, 4.063, 5.715], [9.323, 0.958, 7.819], [7.815, 1.72, 12.09]]}}, "run_times": ["melt and quench on a learned NEP in LAMMPS, and an anneal on PET-MAD-S 1.6, 6 runs (100 atoms): 1,006 to 1,908 s each on 4 vCPUs (AMD EPYC).", "r²SCAN+rVV10 relaxation in VASP, 6 runs (100 atoms): 287 to 1,401 s each on 16 vCPUs (AMD EPYC, Intel Xeon).", "r²SCAN response to a field in VASP, 4 runs (100 atoms): 1,054 to 3,078 s each on 16 vCPUs (AMD EPYC, Intel Xeon).", "r²SCAN+rVV10 force constants in VASP, 4 runs (100 atoms): 496 to 674 s each on 16 vCPUs (AMD EPYC, Intel Xeon).", "r²SCAN+rVV10 elastic constants in VASP, 6 runs (100 atoms): 605 to 1,113 s each on 16 vCPUs (AMD EPYC, Intel Xeon).", "HSE06 levels in VASP, 4 runs (100 atoms): 168 to 357 s each on 16 vCPUs (AMD EPYC).", "r²SCAN optical spectrum in VASP, 4 runs (100 atoms): 460 to 588 s each on 16 vCPUs (AMD EPYC, Intel Xeon)."]}